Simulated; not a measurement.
{"material": "amorphous SiO₂/largely crystalline HfO₂ with an oxide layer of 75% Ac and 25% Gd", "family": "dipole layers between amorphous silica and largely crystalline hafnia", "design": {"dopant": "Gd", "codopant": "Ac", "share": 75}, "added_cations_1e14_per_cm2": {"Ac": 5.44, "Gd": 1.81}, "method": "Learned potentials made this structure. NEP89 quenched the two films, and PET-MAD relaxed them, and then, with every mass set to 25 u, melted the middle of the stack at 5000 K, held it at 3200 K for 4.5 ps, cooled it to 1400 K in 9 ps and then to 100 K, and relaxed it. r²SCAN in VASP at 420 eV (PAW, Γ point, dipole correction) then relaxed it for up to 12 steps, towards 0.12 eV/Å. Atoms tagged 0 stayed where the potentials put them, and those tagged 2 moved as one body. A threshold shift is the vacuum step of a blank, which is the same stack with a layer of HfO₂, less this stack's. The learned potential is poor for open 4f shells, so it melted Y in place of Gd, and only the DFT relaxation tells the two apart. There Gd is trivalent, with its 4f electrons held in the core, so their levels are left out of the gap. Our DFT code has no PAW file of Eu, Gd or Yb with 4f in the core, so VASP calculated these cells. The undoped ones are our DFT code's.", "check_against_measurements": "This method missed its check: for six elements, differences between mean shifts were 0.32 V off, where 0.25 was allowed and predicting no change gives 0.44. That supports a large change's direction, and not its size. The other quantities are unchecked. No measured shift was compared for Ac. Measured with Gd alone, in other stacks: about −0.35 V from a cap of unknown dose, though +0.11 V without the gate's silicon overlayer (Caraveo-Frescas et al., Applied Physics Letters, 2012).", "limits": "There is no silicon channel, gate metal or fixed charge, and the layer was put at the interface by hand. The potentials have no explicit long-range electrostatics. PET-MAD's energies favour large dipoles more than r²SCAN's do, so it probably exaggerates differences between layers. The slab's free faces can set its gap. The melt's height is fixed by an assumed volume for each oxide, which the added thickness mostly repeats.", "note": "This is one small glass. Its step scatters from glass to glass by 0.6 to 1.2 V, depending on the layer, so only the mean of many is a prediction. A state's shares are of its weight inside VASP's PAW spheres, and another division would give other shares.", "zero_of_the_shifts": "The blank only adds HfO₂ to HfO₂, which should shift nothing, yet its vacuum step lies 0.26 ± 0.05 V from that of the stack with no layer, for an unknown cause. So the zero of these shifts is unsure by about that much, and those from the blank were mostly more negative than the measured ones.", "threshold_shift_of_all_cells_V": {"mean": -0.62, "standard_error": 0.065, "cells": 128, "mean_from_the_stack_with_no_layer": -0.355}, "r2SCAN": {"vacuum_step_hafnia_less_silica_eV": -0.505, "slab_gap_eV": 4.015, "highest_filled_state_shares": {"O": 0.93, "Si": 0.0, "Hf": 0.05, "Ac": 0.02, "Gd": 0.0}, "lowest_empty_state_shares": {"O": 0.22, "Si": 0.0, "Hf": 0.75, "Ac": 0.02, "Gd": 0.02}, "threshold_shift_V": -1.494, "largest_force_left_eV_per_angstrom": 0.091, "dopants": {"Ac": {"effective_coordination_number": 5.86, "oxygen_bond_angstrom": 2.543, "share_of_its_oxygens_on_Si": 0.61, "share_of_its_oxygens_on_Hf": 0.45}, "Gd": {"effective_coordination_number": 5.11, "oxygen_bond_angstrom": 2.261, "share_of_its_oxygens_on_Si": 0.64, "share_of_its_oxygens_on_Hf": 0.45}}, "Si_O_Si_bridges": 40, "oxygens_on_one_Si": 16, "O_O_bonds": 0}, "HSE06_on_that_structure": {"slab_gap_eV": 5.033}, "structure_from_the_learned_potentials": {"cell_angstrom": [10.5, 10.5, 30.0], "elements": "O O O O Si O O Si O O O Si O O Si O O Si O O O O O O O O O O Si O Si O Si O O Si O Si O O O O Si O Si O O Si O O Si Si Si O O Si O O O O O Si Si O Si Si O Si Si Si O O O O O O O O O O O Hf Hf O Hf Hf O O O O O O O O O O O O O Hf O Hf O Hf O O O Hf O O O O Hf O O O O O Hf O Hf O Hf Hf Hf Hf Hf Hf Hf Hf O O O Hf Hf O O Hf O O O Hf O Hf O O O O Ac Gd Ac O O Ac O O O O Gd O Ac Ac Ac O", "tags": "10111101010011110011001101001001100010001001010101010111000000010100100111211111222121211122212122222212121112221111221211211111212212222222111211111111111111111111", "positions_angstrom": [[0.758, 1.538, 10.243], [8.316, 8.392, 5.561], [4.218, 4.937, 9.641], [0.504, 2.933, 12.35], [0.633, 3.123, 10.751], [7.942, 6.359, 12.463], [6.318, 6.711, 5.382], [3.689, 3.549, 10.384], [1.421, 1.264, 5.636], [6.202, 0.379, 10.57], [6.534, 1.057, 6.061], [5.37, 5.598, 6.074], [3.853, 9.978, 10.263], [1.922, 0.601, 14.085], [6.947, 7.472, 13.283], [9.404, 10.317, 14.491], [9.181, 1.003, 5.702], [1.27, 0.757, 8.933], [5.485, 6.868, 13.652], [8.209, 0.272, 12.252], [0.269, 9.429, 5.837], [5.67, 9.144, 5.869], [0.008, 5.707, 12.312], [3.267, 7.515, 9.185], [2.613, 5.385, 7.677], [9.954, 8.134, 12.032], [7.86, 4.992, 8.238], [8.038, 2.604, 7.419], [1.957, 9.895, 15.183], [3.978, 0.631, 5.837], [2.709, 4.539, 6.293], [9.137, 6.256, 10.109], [2.75, 8.805, 10.072], [3.137, 3.019, 6.59], [5.168, 0.045, 8.134], [8.206, 8.943, 8.461], [1.433, 9.715, 9.564], [0.126, 0.5, 6.22], [1.202, 4.577, 5.701], [2.591, 0.856, 8.006], [3.934, 3.44, 11.948], [9.595, 8.329, 7.882], [6.825, 8.054, 6.143], [0.964, 10.267, 16.494], [2.78, 1.459, 6.505], [4.322, 2.136, 9.717], [8.992, 4.563, 5.899], [9.359, 6.698, 11.653], [10.44, 6.802, 5.908], [8.421, 2.092, 14.352], [10.389, 5.257, 6.381], [8.028, 0.552, 13.938], [3.793, 6.082, 8.518], [6.659, 8.66, 12.182], [9.76, 3.737, 10.08], [4.583, 5.948, 14.671], [3.939, 5.173, 5.405], [8.042, 10.459, 7.896], [7.034, 8.044, 7.772], [0.086, 0.824, 7.832], [4.993, 6.322, 7.474], [9.786, 8.22, 6.267], [7.77, 4.099, 6.889], [8.125, 9.12, 10.076], [9.235, 4.966, 9.108], [4.867, 0.584, 9.641], [6.305, 4.276, 6.23], [5.329, 0.082, 6.511], [7.243, 9.85, 11.26], [7.97, 1.132, 6.784], [10.423, 5.112, 8.016], [2.291, 8.338, 11.542], [2.301, 5.871, 19.657], [10.238, 5.722, 15.575], [5.83, 7.098, 24.564], [7.974, 6.512, 17.361], [4.924, 3.716, 20.994], [7.528, 4.811, 19.678], [7.169, 1.944, 19.658], [1.378, 10.331, 19.744], [8.593, 1.846, 22.801], [1.873, 8.843, 24.19], [4.459, 0.094, 23.091], [6.592, 0.154, 14.455], [9.706, 3.596, 23.091], [5.728, 5.529, 20.5], [5.871, 5.341, 22.608], [1.202, 8.647, 14.399], [2.384, 4.608, 17.177], [4.487, 7.036, 21.035], [8.272, 7.092, 24.616], [3.02, 0.094, 24.614], [3.344, 5.344, 22.802], [3.765, 2.166, 15.957], [0.579, 7.096, 24.562], [9.856, 6.893, 20.867], [5.83, 3.594, 24.566], [0.622, 8.842, 22.605], [3.02, 3.594, 24.618], [1.872, 5.344, 24.19], [8.271, 0.093, 24.614], [7.125, 8.843, 24.191], [6.83, 7.386, 20.158], [1.873, 1.842, 24.19], [6.247, 9.894, 18.911], [0.621, 5.344, 22.604], [0.944, 2.526, 18.221], [8.15, 10.49, 18.932], [4.605, 0.105, 20.939], [3.343, 1.845, 22.802], [8.595, 8.843, 22.801], [8.592, 5.345, 22.8], [8.515, 6.847, 19.254], [5.067, 2.747, 18.28], [1.59, 7.677, 17.48], [10.248, 3.564, 20.815], [8.271, 3.595, 24.618], [5.871, 1.836, 22.608], [2.222, 9.54, 18.151], [0.62, 1.835, 22.606], [0.357, 4.451, 16.999], [3.819, 8.387, 18.795], [7.123, 1.842, 24.192], [5.211, 8.781, 20.283], [3.082, 2.612, 17.81], [3.169, 6.493, 17.95], [1.082, 1.693, 20.224], [0.662, 5.45, 20.525], [4.458, 3.595, 23.094], [5.145, 1.947, 20.179], [3.02, 7.093, 24.616], [5.871, 8.842, 22.608], [9.573, 1.256, 19.737], [9.709, 0.095, 23.089], [7.123, 5.344, 24.192], [3.343, 8.844, 22.801], [0.58, 3.596, 24.56], [4.458, 7.096, 23.091], [5.83, 0.095, 24.564], [0.579, 0.094, 24.562], [8.943, 3.303, 17.345], [8.771, 3.197, 19.359], [3.093, 5.733, 14.002], [9.709, 7.094, 23.089], [8.183, 0.408, 17.076], [0.497, 3.174, 15.371], [4.929, 5.597, 18.676], [9.06, 8.718, 18.7], [6.371, 4.73, 17.026], [1.645, 7.017, 13.057], [0.366, 10.278, 12.336], [4.449, 6.526, 16.195], [7.766, 7.807, 14.596], [9.519, 8.064, 16.105], [5.312, 4.503, 14.843], [2.939, 2.371, 19.932], [3.348, 9.505, 15.862], [10.074, 5.253, 18.773], [9.91, 1.42, 16.171], [2.031, 3.698, 10.17], [2.896, 3.094, 14.011], [5.331, 0.247, 16.463], [9.352, 4.203, 13.804], [3.439, 0.606, 18.029]]}, "structure_after_r2SCAN": {"cell_angstrom": [10.5, 10.5, 30.0], "elements": "O O O O Si O O Si O O O Si O O Si O O Si O O O O O O O O O O Si O Si O Si O O Si O Si O O O O Si O Si O O Si O O Si Si Si O O Si O O O O O Si Si O Si Si O Si Si Si O O O O O O O O O O O Hf Hf O Hf Hf O O O O O O O O O O O O O Hf O Hf O Hf O O O Hf O O O O Hf O O O O O Hf O Hf O Hf Hf Hf Hf Hf Hf Hf Hf O O O Hf Hf O O Hf O O O Hf O Hf O O O O Ac Gd Ac O O Ac O O O O Gd O Ac Ac Ac O", "tags": "10111101010011110011001101001001100010001001010101010111000000010100100111211111222121211122212122222212121112221111221211211111212212222222111211111111111111111111", "positions_angstrom": [[0.779, 1.548, 10.229], [8.316, 8.392, 5.561], [4.24, 4.937, 9.611], [0.575, 2.96, 12.31], [0.661, 3.141, 10.72], [7.931, 6.367, 12.402], [6.318, 6.711, 5.382], [3.688, 3.547, 10.326], [1.421, 1.264, 5.636], [6.186, 0.405, 10.552], [6.534, 1.057, 6.061], [5.37, 5.598, 6.074], [3.828, 9.999, 10.236], [1.888, 0.566, 14.11], [6.923, 7.474, 13.195], [9.404, 10.281, 14.39], [9.181, 1.003, 5.702], [1.27, 0.757, 8.933], [5.452, 6.851, 13.475], [8.243, 0.318, 12.169], [0.269, 9.429, 5.837], [5.67, 9.144, 5.869], [-0.009, 5.692, 12.186], [3.274, 7.518, 9.165], [2.613, 5.385, 7.677], [9.911, 8.143, 11.96], [7.86, 4.992, 8.238], [8.038, 2.604, 7.419], [1.957, 9.794, 15.121], [3.978, 0.631, 5.837], [2.709, 4.539, 6.293], [9.11, 6.286, 10.043], [2.743, 8.801, 10.066], [3.137, 3.019, 6.59], [5.168, 0.045, 8.134], [8.206, 8.943, 8.461], [1.428, 9.706, 9.533], [0.126, 0.5, 6.22], [1.202, 4.577, 5.701], [2.591, 0.856, 8.006], [3.93, 3.406, 11.873], [9.595, 8.329, 7.882], [6.825, 8.054, 6.143], [0.994, 10.092, 16.47], [2.78, 1.459, 6.505], [4.322, 2.151, 9.628], [8.992, 4.563, 5.899], [9.34, 6.707, 11.596], [10.44, 6.802, 5.908], [8.468, 2.082, 14.316], [10.389, 5.257, 6.381], [8.052, 0.568, 13.857], [3.793, 6.082, 8.518], [6.647, 8.687, 12.122], [9.767, 3.736, 10.064], [4.669, 5.866, 14.524], [3.939, 5.173, 5.405], [8.042, 10.459, 7.896], [7.034, 8.044, 7.772], [0.086, 0.824, 7.832], [4.993, 6.322, 7.474], [9.786, 8.22, 6.267], [7.77, 4.099, 6.889], [8.116, 9.142, 10.054], [9.235, 4.966, 9.108], [4.855, 0.599, 9.631], [6.305, 4.276, 6.23], [5.329, 0.082, 6.511], [7.245, 9.886, 11.234], [7.97, 1.132, 6.784], [10.423, 5.112, 8.016], [2.289, 8.321, 11.525], [2.479, 5.605, 19.435], [10.45, 5.703, 15.418], [6.077, 6.93, 24.345], [8.138, 6.33, 17.218], [5.129, 3.536, 20.798], [7.69, 4.66, 19.522], [7.394, 1.774, 19.576], [1.536, 10.188, 19.619], [8.84, 1.678, 22.583], [2.12, 8.675, 23.971], [4.706, -0.074, 22.872], [6.582, 0.2, 14.285], [9.954, 3.428, 22.872], [5.891, 5.355, 20.285], [6.118, 5.173, 22.389], [1.168, 8.601, 14.298], [2.591, 4.476, 16.91], [4.67, 6.867, 20.839], [8.519, 6.924, 24.398], [3.267, -0.074, 24.396], [3.591, 5.177, 22.584], [3.985, 2.024, 15.85], [0.826, 6.928, 24.343], [10.045, 6.733, 20.682], [6.077, 3.426, 24.347], [0.87, 8.674, 22.386], [3.268, 3.426, 24.399], [2.119, 5.176, 23.971], [8.519, -0.075, 24.396], [7.372, 8.675, 23.973], [6.973, 7.214, 19.944], [2.12, 1.674, 23.972], [6.398, 9.776, 18.767], [0.868, 5.177, 22.385], [1.164, 2.468, 18.028], [8.301, 10.36, 18.77], [4.81, -0.071, 20.764], [3.59, 1.677, 22.583], [8.842, 8.675, 22.582], [8.839, 5.177, 22.581], [8.67, 6.676, 19.084], [5.29, 2.521, 18.128], [1.74, 7.482, 17.402], [10.438, 3.394, 20.633], [8.518, 3.428, 24.399], [6.118, 1.668, 22.39], [2.34, 9.359, 18.022], [0.867, 1.667, 22.387], [0.565, 4.41, 16.816], [3.995, 8.239, 18.607], [7.37, 1.674, 23.974], [5.383, 8.611, 20.082], [3.282, 2.474, 17.669], [3.355, 6.336, 17.765], [1.267, 1.568, 19.999], [0.838, 5.286, 20.313], [4.705, 3.427, 22.876], [5.37, 1.761, 20.008], [3.268, 6.926, 24.397], [6.118, 8.674, 22.389], [9.801, 1.146, 19.342], [9.956, -0.073, 22.87], [7.371, 5.176, 23.974], [3.59, 8.676, 22.582], [0.827, 3.428, 24.341], [4.706, 6.928, 22.873], [6.078, -0.073, 24.345], [0.827, -0.074, 24.343], [9.065, 3.212, 17.186], [8.949, 3.074, 19.179], [3.153, 5.639, 13.936], [9.956, 6.927, 22.87], [8.268, 0.224, 16.916], [0.597, 3.135, 15.249], [5.076, 5.389, 18.489], [9.16, 8.566, 18.554], [6.519, 4.507, 16.824], [1.654, 6.908, 13.041], [0.394, 10.247, 12.289], [4.598, 6.426, 16.059], [7.673, 7.826, 14.545], [9.541, 8.051, 15.979], [5.444, 4.445, 14.633], [3.131, 2.194, 19.761], [3.343, 9.326, 15.758], [10.226, 5.081, 18.614], [10.037, 1.35, 16.088], [2.034, 3.706, 10.067], [2.983, 3.027, 14.001], [5.426, -0.012, 16.354], [9.388, 4.182, 13.742], [3.497, 0.46, 17.86]]}, "run_times": ["melt and quench of 2 cells with the learned potential PET-MAD, 64 runs (164 atoms): 2,941 to 5,178 s each on 4 vCPUs (AMD EPYC, Intel Xeon).", "r²SCAN relaxation in VASP, 128 runs (164 atoms): 1,108 to 4,688 s each on 16 vCPUs (AMD EPYC, Intel Xeon).", "HSE06 single point in VASP, 4 runs (164 atoms): 1,620 to 2,258 s each on 16 vCPUs (AMD EPYC, Intel Xeon)."]}